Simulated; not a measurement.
{"formula": "Rb3Li2CuF9", "space_group": "P-3m1", "property": "magnetic ground state among collinear orders", "method": {"name": "r²SCAN", "program": "dft", "known_error": "On oxides and halides that come out as metals without a U in our tests, it told rightly whether a magnet has a net moment or is an antiferromagnet in 25 of 44, and gave moments to 32 of 38 that have no magnetic order. Its competing phases and elements may have used any of our builds. Put on one zero, their energies agreed within 0.13 meV per atom in nine of ten, but about one magnetic run in fifty ended in another state."}, "notes": ["The moments are spins alone, and a site's is that within a sphere whose radius is about 0.4 of its atom's shortest bond.", "A label such as F1 counts that element's sites, in the structure's order.", "The polarisation is averaged over about 0.1 eV.", "Without a U, r²SCAN can turn an insulating oxide or halide with moments into a metal.", "r²SCAN can give a metal moments that are too large, or that the real one lacks, and can choose the wrong order."], "caution": "Some of these results are doubtful; see the notes after them.", "values": {"magnetic_order": "ferromagnetic", "kind_of_order_is_decided_in_this_method": true, "net_moment_μB_per_formula_unit": 1.0, "magnetisation_T": 0.055, "site_moments_μB": {"Cu": 0.8, "F1": -0.08, "F2": 0.07}, "spin_polarisation_at_fermi_level_percent": 100, "whole_band_gap_of_the_insulating_spin_eV": 1.52, "list_of_orders": [{"order": "parallel spins", "energy_meV_per_magnetic_atom": 0}, {"order": "spins opposed in 1/3 of the Cu–Cu pairs at 5.83 Å and none at 7.24 Å", "energy_meV_per_magnetic_atom": 13.0}, {"order": "spins opposed in none of the Cu–Cu pairs at 5.83 Å and all at 7.24 Å", "energy_meV_per_magnetic_atom": 15.3}, {"order": "spins opposed in 2/3 of the Cu–Cu pairs at 5.83 Å and all at 7.24 Å", "energy_meV_per_magnetic_atom": 26}]}, "structure": {"cell": {"a": 5.834, "c": 7.239}, "sites": [["Rb", "1a", 0, 0, 0], ["Rb", "2d", "1/3", "2/3", 0.3271], ["Li", "2d", "1/3", "2/3", 0.8934], ["Cu", "1b", 0, 0, 0.5], ["F", "3e", 0.5, 0, 0], ["F", "6i", 0.1496, 0.8504, 0.647]], "relaxed_in": "r²SCAN", "starting_structure": "a calculated one from the Alexandria database"}, "ground_state": {"method": "r²SCAN", "program": "dft", "energy_above_hull_meV_per_atom": 27}, "notes_on_the_results": {"notes": ["By their coarse meshes of k-points, the list's energies can be several meV off.", "This is the lowest state found from eight collinear starts. The list's distances and energies, per Cu, are from rougher runs with fewer k-points, on the structure relaxed from parallel spins. With the two compared states relaxed and with the full k-points, the best other state (spins opposed in none of the pairs at 5.83 Å and all at 7.24 Å) lies 13.0 meV per Cu higher. The list leaves out further states, from +29 up.", "The Cu ions lie on a symmetry axis and, by a rough count from the net moment, may have their d level partly filled. Uniform strains that split it led to no clearly lower state, but no run started from a Jahn–Teller distortion that alternates from ion to ion. So r²SCAN could have missed a gap that needs such a distortion, or an order of the orbitals or charges.", "The ground state's Fermi level lies about 0.1 eV below a gap of about 1.2 eV, with 1 hole between them for every 15 atoms. It is a half-metal, with its gap in the minority spin."]}}